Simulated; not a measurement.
{"formula": "HgTe", "space_group": "F-43m", "property": "the optical frequencies, with the atoms that move in each", "method": {"name": "lattice dynamics at Γ, starting from the crystal as relaxed in HSEsol", "program": "our DFT code", "run_in": "HSEsol", "as_run": ["Our DFT code calculated the vibrations at Γ from displacements in HSEsol, for the relaxed crystal. No second code here has checked a metal's vibrations in a hybrid."], "in_general": "The harmonic frequencies at the zone centre of the primitive cell are calculated in the ground state's own method and magnetic order, for a metal or an insulator. They leave out the longitudinal shift, anharmonicity and the rest of the zone, so they can't show that a crystal is stable. Against 15 or more crystals' measurements, r²SCAN's and HSE06's highest frequency was typically 2 or 3% off, more if soft. Our DFT code gives the force constants, or VASP the forces on displaced atoms, from which our own scripts take them. The scripts impose the crystal's symmetry and the acoustic sum rule, and find the modes."}, "caution": "Some of these results are doubtful; see the notes after them.", "structure": {"cell": {"a": 6.477}, "sites": [["Hg", "4a", 0, 0, 0], ["Te", "4c", 0.25, 0.25, 0.25]], "relaxed_in": "HSEsol", "starting_structure": "a measured one from the Crystallography Open Database"}, "values": {"lowest_optical_vibration_at_Γ_in_cm⁻¹": 113, "highest_vibration_at_Γ_without_the_longitudinal_shift_in_cm⁻¹": 113}, "notes_on_the_results": {"notes": ["Our DFT code calculated the vibrations at Γ from displacements in HSEsol, for the relaxed crystal. No second code here has checked a metal's vibrations in a hybrid.", "Optical vibrations at Γ in cm⁻¹: 113 (×3). Its kinetic energy is 61% Te and 39% Hg.", "Each element's frequency in cm⁻¹, if one of its atoms moved in every primitive cell, all in step, with the other atoms held, as a root mean square over sites and directions: Hg 70 and Te 88. The root mean square of all the frequencies at Γ, with the three acoustic ones as zero, is 80 cm⁻¹."]}, "run_times": {"this_calculation": ["Our DFT code, HSEsol finite-difference Γ-point phonons with their ground state (2 atoms, 14×14×14 k-mesh): 4.5 min on 32 vCPUs (Intel Xeon).", "Our DFT code, r²SCAN single point with band energies, 3 runs (2 atoms, 9×9×9 k-mesh): from 2 s (bands at 2 k-points) to 9 s (bands at 332 k-points) on 4 vCPUs (Intel Xeon), summing to 16 s.", "Together these used 2.4 vCPU-hours."]}}